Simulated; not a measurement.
{"formula": "Sr6BiAs2I3", "space_group": "C2/m", "property": "orbital make-up of the electronic states", "method": {"name": "r²SCAN+rVV10, with Löwdin's projections of the states", "program": "our DFT code", "known_error": "In our tests on 61 crystals, our DFT code and VASP agreed within 0.05 eV on a centre and 1 point on a share nine times in ten, but another choice of orbitals often changes a share by 10 to 60% of itself, and typically moves a centre by 0.1 eV, or by 0.3 for an early metal's d and 0.7 for a metal's p."}, "notes": ["Our DFT code projects the states on free atoms' orbitals, made orthogonal by Löwdin's method, and our own script averages over energy, so counts and shares are approximate.", "A shell's centre is the mean energy of the middle 80% of its filled states, over all its element's atoms, and its marks are the means around their 10% and 90% points. Its count includes its share of the bonds, so a formally empty shell has one too.", "Energies are from the valence-band top, and states are counted down to −17 eV. A shell may have gaps between its marks, so its centre is a mean and needn't be a level. Weight in a distant band can pull a mark far out, and the centre too.", "The shares of the highest filled and the lowest empty state are means over any states that are degenerate with them. Those within 0.3 eV can differ, since a flatter band nearby can outweigh that state.", "The rest of the states lies in shells that aren't named, such as most elements' outer s, or in no orbital, as between the atoms. Most metals' empty p shells aren't projected on, so their neighbours' counts and shares take in part of that weight.", "The empty d shell of Sr is projected on for the shares, and not for the counts.", "The d shell of Sr is wide enough to take in part of the neighbours' states, so its weight in the filled states can be too high.", "These states are calculated without spin–orbit coupling, which would split Bi 6p and I 5p.", "The remaining notes are on the crystal's structure and ground state.", "Without spin–orbit coupling, the gap in r²SCAN+rVV10 of a compound of Pb, Bi or Po can be far wider than the real one, as it is in PbTe and Bi₂Te₃.", "With spin–orbit coupling a gap in r²SCAN+rVV10 is usually too narrow, so it needn't be nearer the real one than the gap without."], "values": {"filled_shells": {"Bi 6s": {"electrons_per_atom": 1.8, "centre_eV": -9.14, "lower_mark_eV": -9.2, "upper_mark_eV": -8.9}, "Bi 6p": {"electrons_per_atom": 5.0, "centre_eV": -0.43, "lower_mark_eV": -1.3, "upper_mark_eV": -0.1}, "As 4s": {"electrons_per_atom": 1.8, "centre_eV": -8.89, "lower_mark_eV": -9.0, "upper_mark_eV": -8.8}, "As 4p": {"electrons_per_atom": 5.0, "centre_eV": -0.82, "lower_mark_eV": -1.4, "upper_mark_eV": -0.2}, "I 5p": {"electrons_per_atom": 5.7, "centre_eV": -3.92, "lower_mark_eV": -4.4, "upper_mark_eV": -3.4}}, "shares_within_0.3_eV_of_the_valence_band_top_percent": {"Bi 6p": 44, "Sr 4d": 27, "As 4p": 25, "I 5p": 2, "the rest": 3}, "shares_within_0.3_eV_of_the_conduction_band_bottom_percent": {"Sr 4d": 92, "As 4p": 1, "I 5p": 1, "the rest": 5}, "shares_of_the_highest_filled_state_percent": {"Bi 6p": 34, "As 4p": 33, "Sr 4d": 27, "I 5p": 4, "the rest": 1}, "shares_of_the_lowest_empty_state_percent": {"Sr 4d": 95, "the rest": 5}}, "structure": {"cell": {"a": 8.118, "b": 14.057, "c": 8.25, "beta": 109.16}, "sites": [["Sr", "4i", 0.2811, 0, 0.7955], ["Sr", "8j", 0.2429, 0.1747, 0.2046], ["Bi", "2a", 0, 0, 0], ["As", "4g", 0, 0.3334, 0], ["I", "2d", 0, 0.5, 0.5], ["I", "4h", 0, 0.1651, 0.5]], "relaxed_in": "r²SCAN+rVV10", "starting_structure": "a calculated one from the Alexandria database"}, "ground_state": {"method": "r²SCAN+rVV10", "program": "our DFT code", "energy_above_hull_meV_per_atom": 11, "magnetic_order": "none"}, "run_times": {"this_property": ["Our DFT code, r²SCAN+rVV10 single point with density of states, 2 runs (12 atoms, 4×4×4 k-mesh, 567-point k-mesh for the density of states): 74 to 90 s each on 16 vCPUs (Intel Xeon).", "Of these, the runs added for the analysis of the shells (methods run: r²SCAN+rVV10) used 20 vCPU-minutes.", "Of these, the runs added for the analysis of the band edges (methods run: r²SCAN+rVV10) used 24 vCPU-minutes.", "A calculation may also rest on runs that weren't added for it."]}}